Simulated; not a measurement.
{"formula": "TaRu7", "space_group": "P-6m2", "property": "phonon-limited electrical resistivity", "method": {"name": "Harmonic phonons and their coupling to the electrons by linear response in r²SCAN, without spin–orbit coupling, and then the Boltzmann equation, whose result our own script scales to the converged plasma energy", "program": "dft", "known_error": "In our tests it gave 0.35 to 1.6 times the measured resistivities of 37 compounds, and typically 0.85 times."}, "notes": ["The resistivity is the ordered model's. Scattering by disorder is left out, and can far outweigh the phonons', so the disordered alloy's may be many times higher.", "The mesh of phonons stands for a supercell 13 Å wide. The electrons' smearing of 0.4 eV, with which the phonons were calculated, can hide a weak charge-density wave.", "The resistivity that is given without an axis is the inverse of the conductivity's mean over directions, the mean free path is a mean too, and the plasma energy a root mean square.", "Spin–orbit coupling is left out, which may matter with Ta.", "In our tests on 20 superconductors, λ in r²SCAN was typically 1.5 times the value inferred from experiment."], "caution": "Some of these results are doubtful; see the notes after them.", "structure": {"cell": {"a": 5.467, "c": 4.331}, "sites": [["Ta", "1a", 0, 0, 0], ["Ru", "1d", "1/3", "2/3", 0.5], ["Ru", "3j", 0.4965, 0.5035, 0], ["Ru", "3k", 0.8284, 0.1716, 0.5]], "relaxed_in": "r²SCAN", "starting_structure": "an ordered model of a disordered alloy, made by putting other elements into a structure from the Materials Project or the Crystallography Open Database and relaxing it with the learned potential PET-OMat"}, "values": {"resistivity_300K_microohm_cm": 24, "resistivity_by_axis_300K_microohm_cm": {"a": 28, "c": 18}, "resistivity_rise_300K_percent_per_K": 0.37, "resistivity_77K_microohm_cm": 3.1, "resistivity_of_8nm_wire_along_best_of_three_axes_300K_microohm_cm": 23, "current_weighted_mean_free_path_300K_nm": 3.7, "drude_lifetime_300K_fs": 6.0, "electronic_thermal_conductivity_by_wiedemann_franz_300K_W_per_m_K": 31, "plasma_energy_eV": 5.9, "plasma_energy_by_axis_eV": {"a": 5.3, "c": 6.9}, "root_mean_square_fermi_speed_1e6_m_per_s": 0.42, "states_of_both_spins_at_fermi_level_per_eV_per_atom": 1.06, "electron_phonon_coupling_lambda": 0.74, "transport_electron_phonon_coupling": 0.72, "phonon_energy_below_which_half_of_the_transport_coupling_lies_meV": 21, "phonon_energy_below_which_half_of_the_resistivity_at_77K_lies_meV": 19}, "ground_state": {"method": "r²SCAN", "program": "dft", "energy_above_hull_meV_per_atom": 39, "magnetic_order": "none"}, "notes_on_the_results": {"notes": ["In μΩ cm, the resistivity is 1207 times the transport coupling, λ_tr, over the square of the plasma energy in eV, times 0.95 for how fully 300 K excites the phonons, and times 0.98 for the rest: the current favours the states that scatter least, and the bands change within kT of the Fermi level. The rise with temperature and the value at 77 K are by Ziman's formula, which at 77 K lay 10 to 80% above the full Boltzmann equation in our tests.", "The wire is a square one along c, the best of three directions at right angles, whose walls scatter every electron diffusely. Wires in other directions may differ: in our two tests on cubic metals, they gave up to 7% more in NiAl, and about twice as much in ReO₃.", "The mean free path isn't scaled to the converged plasma energy, and its convergence with the mesh for the Fermi surface wasn't checked. With an eighth of the points on the mesh for the Fermi surface, the resistivity comes out 5% lower, and changes by up to 5% along single directions, and the wire's differs by 3%. That is usually mostly the coarser mesh's own error, and no error bar. The full mesh's density of states is within 3% of the converged one. The phonons' own mesh wasn't refined. The phonons were calculated directly at none of the wavevectors that would double the primitive cell, so an instability there could be missed."]}, "run_times": {"this_property": ["r²SCAN single point, 2 runs (8 atoms): 7 s (150 k-points) and 17 s (972 k-points) on 4 vCPUs (AMD EPYC).", "r²SCAN relaxation (8 atoms, 441 k-points, 4 steps): 15 s on 4 vCPUs (AMD EPYC).", "r²SCAN DFPT electron–phonon coupling with its ground state, Boltzmann resistivity and Eliashberg equations (8 atoms, 9×9×9 k-mesh, 3×3×3 q-mesh, 20×20×20 fine k- and q-mesh): 98 min on 60 vCPUs (Intel Xeon).", "Together these used 98 vCPU-hours."]}}